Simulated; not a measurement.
{"formula": "MgGeP2", "space_group": "I-42d", "property": "core-level shift in X-ray photoemission", "of": {"line": "P 2p", "reference": "CoP, in space group 62"}, "method": {"name": "r²SCAN without spin–orbit coupling, with a core electron taken out of one atom in a supercell of 64 atoms, and the valence electrons relaxed (ΔSCF). Our own script subtracts the reference crystal's result", "program": "VASP 6.6.1, with our DFT code and pydefect 0.10.1 for a charged supercell's images", "known_error": "In our tests on 31 lines of mostly covalent crystals with a gap and no oxygen or halogen, it missed the measured shifts by 0.3 eV on average, usually too high, and by about 0.9 in diamond, AlN and ZnS, while in ionic oxides most shifts were about 1 eV too high."}, "notes": ["The hole leaves the supercell charged. The screening part includes a correction of +0.22 eV for its periodic images, with the electrons' permittivity of 8.2 to 8.8 that our DFT code gives in r²SCAN.", "Counted from the valence band's top, as the known error's measurements of such crystals are too, a shift tells as much of that top as of the atom's charge. Counted from the Fermi level, as most spectra are, the line would lie higher by up to that top's real distance from the conduction band. The top is r²SCAN's, whose error differs between kinds of state, so a small shift between two crystals with unlike tops may be the functional's.", "A positive shift is a higher binding energy than the reference's. The initial-state part is from the level's depth in the ground state, and the screening part is positive where the hole is screened less well than in the reference. Satellites, vibrations and surfaces are left out.", "The level's depth is from the crystal's own cell, and the screening part from two runs of the supercell with the same settings, with the hole and without. There the hole's atom is a species of its own, and the others may have softer PAW files.", "The reference was calculated at its measured structure.", "The remaining notes are on the crystal's structure and ground state.", "The gap in r²SCAN is typically 20 to 30% too narrow, by our tests."], "structure": {"cell": {"a": 5.766, "c": 10.611}, "sites": [["Mg", "4a", 0, 0, 0], ["Ge", "4b", 0, 0, 0.5], ["P", "8d", 0.2805, 0.25, 0.125]], "relaxed_in": "r²SCAN", "starting_structure": "a calculated one from the Materials Project"}, "values": {"binding_energy_from_the_valence_band_top_eV": 127.57, "binding_energy_shift_eV": -1.93, "initial_state_part_eV": -2.46, "screening_part_eV": 0.54, "counted_from": "the valence band's top", "reference_counted_from": "the Fermi level"}, "ground_state": {"method": "r²SCAN", "program": "our DFT code", "energy_above_hull_meV_per_atom": 4, "magnetic_order": "none"}, "run_times": {"this_property": ["Our DFT code, r²SCAN DFPT permittivity and Born charges with their ground state (8 atoms, 5×5×5 k-mesh, 6×6×6 k-mesh for the field's response in a reduced basis): 42 s on 16 vCPUs (AMD EPYC).", "pydefect, image-charge correction: 2 s on 4 vCPUs (AMD EPYC).", "Its runs, timed or not, include those on its reference."]}}